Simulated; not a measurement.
{"formula": "HfMnZn17", "space_group": "R3m", "property": "plasma frequency and Fermi velocity", "method": {"name": "r²SCAN", "program": "The DFT code and BoltzTraP2 26.3.1", "known_error": "In our tests on 28 metals, its plasma frequencies missed the measured ones by 13% in the median and were mostly too high, most of all in the magnets Fe and FeSn, at 1.7 and 2.6 times the measured."}, "notes": ["BoltzTraP2 interpolated the bands from 4446 irreducible k-points. The sums over the Fermi surface are at 300 K, without spin–orbit coupling. The plasma frequency is Drude's, unscreened. All electrons are taken to have one mean free path λ, which isn't calculated. Correlations that make electrons heavier are left out.", "These are the figures of the magnetic order that is given, and can change much with that order.", "The remaining notes are on the crystal's structure and ground state.", "r²SCAN can give a metal moments that are too large, or that the real one lacks, and can choose the wrong order."], "values": {"plasma_frequency_eV": 3.79, "rms_fermi_velocity_1e5_m_per_s": 6.06, "resistivity_times_mean_free_path_1e-16_ohm_m2": 22.3, "lowest_plasma_frequency_eV": 3.62, "highest_plasma_frequency_eV": 4.11, "resistivity_times_mean_free_path_along_best_axis_1e-16_ohm_m2": 20.0, "resistivity_times_mean_free_path_along_worst_axis_1e-16_ohm_m2": 23.7, "spin_polarisation_of_current_percent": -12}, "structure": {"cell": {"a": 8.652, "c": 12.966}, "sites": [["Hf", "3a", 0, 0, -0.0008], ["Mn", "3a", 0, 0, 0.2769], ["Zn", "3a", 0, 0, 0.5657], ["Zn", "3a", 0, 0, 0.7667], ["Zn", "9b", 0.1601, 0.8399, 0.1522], ["Zn", "9b", 0.168, 0.832, 0.502], ["Zn", "9b", 0.1691, 0.8309, 0.8409], ["Zn", "18c", 0.0244, 0.3509, 0.3314]], "relaxed_in": "r²SCAN", "starting_structure": "a calculated one from the Alexandria database"}, "ground_state": {"method": "r²SCAN", "program": "dft", "energy_above_hull_meV_per_atom": 37, "magnetic_order": "ferromagnetic"}, "notes_on_the_results": {"notes": ["The plasma frequency is 3.62 eV in the ab plane and 4.11 along c, with a root mean square of 3.79.", "The resistivity times λ is 23.7 × 10⁻¹⁶ Ω m² in the ab plane and 20.0 along c, with a harmonic mean of 22.3.", "The mean plasma frequency is 2.51 eV for the majority spin and 2.84 eV for the minority spin, which add in squares. In these sums the two spins have 0.11 and 0.11 states per eV and atom, with root-mean-square velocities of 5.76 and 6.32 × 10⁵ m/s. With one relaxation time, the current's spin polarisation is 12%, in favour of the minority spin."]}, "run_times": {"this_property": ["r²SCAN single point with band energies, 17 runs (19 atoms, 8×8×8 k-mesh, spin-polarised): from 83 s (bands at 44 k-points) to 11 min (bands at 741 k-points) on 16 vCPUs (Intel Xeon), summing to 1.7 h.", "BoltzTraP2, band interpolation and Boltzmann transport, 5 runs (19 atoms): from 6 s (11 bands, 44 irreducible k-points) to 17 s (12 bands, 1,572 irreducible k-points) on 4 vCPUs (AMD EPYC), summing to 42 s.", "BoltzTraP2, band interpolation and Boltzmann transport (19 atoms, 12 bands, 4,446 irreducible k-points): 2.2 min on 32 vCPUs (AMD EPYC).", "Together these used 28 vCPU-hours."]}}